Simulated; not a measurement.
{"formula": "Ra3Y2Cu2PtO10", "space_group": "C2/m", "property": "orbital make-up of the electronic states", "method": {"name": "r²SCAN+U (U = 3 eV on Cu), with Löwdin's projections of the states", "program": "our DFT code", "known_error": "In our tests on eleven compounds of Cr to Ni, VASP's U, which acts on other orbitals than our DFT code's, gave the d states 1 to 9 points more of the valence edge, in one made the lowest empty state another band's, and moved the d states' centre up by up to 0.4 eV and the anion's p down by up to 0.6 in the five where those were compared, while another choice of orbitals often changes a share by 10 to 60% of itself."}, "notes": ["Our DFT code projects the states on free atoms' orbitals, made orthogonal by Löwdin's method, and our own script averages over energy, so counts and shares are approximate.", "A shell's centre is the mean energy of the middle 80% of its filled states, over all its element's atoms, and its marks are the means around their 10% and 90% points. Its count includes its share of the bonds, so a formally empty shell has one too.", "What a shell has below the lowest energy that is counted, as in the 2s bands of N, O and F, is left out, so its count can be short.", "Energies are from the valence-band top, and states are counted down to −12 eV. A shell may have gaps between its marks, so its centre is a mean and needn't be a level. Weight in a distant band can pull a mark far out, and the centre too.", "The U lowers the filled states of the shell that it acts on and raises the empty ones, so these figures depend on its size.", "The shares of the highest filled and the lowest empty state are means over any states that are degenerate with them. Those within 0.3 eV can differ, since a flatter band nearby can outweigh that state.", "The rest of the states lies in shells that aren't named, such as most elements' outer s, or in no orbital, as between the atoms. Most metals' empty p shells aren't projected on, so their neighbours' counts and shares take in part of that weight.", "The empty d shell of Ra is projected on for the shares, and not for the counts.", "The d shells of Ra and Y are wide enough to take in part of the neighbours' states, so their weight in the filled states can be too high.", "These states are calculated without spin–orbit coupling, which would split Pt 5d.", "The remaining notes are on the crystal's structure and ground state.", "One compound that might be among its lowest competing phases, Ra₁₄Y₇Cu₂₀O₄₂ (structure by analogy, space group P1, with 83 atoms in its primitive cell), went uncalculated, so the energy above the hull may be too low.", "Nearly all the compounds of Ra from which the hull is built are copies of like elements' compounds, so a missing competing phase is likelier than usual.", "In our tests on ten oxides and oxychlorides of divalent Cu, the gap in r²SCAN with a U missed measured ones by 0.4 eV on average, and was from 1.0 too narrow to 0.4 too wide.", "r²SCAN+U can choose the wrong magnetic order, or give one to a crystal that really has none.", "Where Cu is beyond divalent, the gap and the moments can be false: r²SCAN with a U gave both to LaCuO₃, whose films are paramagnetic metals (Wang et al., arXiv:2504.07369, 2025)."], "caution": "The crystal's structure or ground state is in some doubt; see the notes after the results.", "values": {"filled_shells": {"Y 4d": {"electrons_per_atom": 1.2, "centre_eV": -2.82, "lower_mark_eV": -5.7, "upper_mark_eV": -1.2}, "Cu 3d": {"electrons_per_atom": 9.3, "centre_eV": -3.9, "lower_mark_eV": -5.5, "upper_mark_eV": -1.8}, "Pt 5d": {"electrons_per_atom": 7.7, "centre_eV": -3.64, "lower_mark_eV": -6.0, "upper_mark_eV": -0.2}, "O 2p": {"electrons_per_atom": 5.1, "centre_eV": -2.5, "lower_mark_eV": -5.3, "upper_mark_eV": -0.8}}, "shares_within_0.3_eV_of_the_valence_band_top_percent": {"O 2p": 56, "Pt 5d": 34, "Cu 3d": 3, "Ra 6d": 2, "Y 4d": 1, "the rest": 3}, "shares_within_0.3_eV_of_the_conduction_band_bottom_percent": {"Cu 3d": 57, "O 2p": 33, "Y 4d": 2, "Ra 6d": 2, "Pt 5d": 1, "the rest": 5}, "shares_of_the_highest_filled_state_percent": {"O 2p": 63, "Pt 5d": 26, "Cu 3d": 4, "Ra 6d": 3, "Y 4d": 1, "the rest": 4}, "shares_of_the_lowest_empty_state_percent": {"Cu 3d": 57, "O 2p": 32, "Y 4d": 3, "Ra 6d": 1, "Pt 5d": 1, "the rest": 6}}, "structure": {"cell": {"a": 12.683, "b": 5.928, "c": 7.418, "beta": 105.4}, "sites": [["Ra", "2a", 0, 0, 0], ["Ra", "4i", 0.1524, 0, 0.5373], ["Y", "4i", 0.3106, 0, 0.1251], ["Cu", "4i", 0.4078, 0, 0.795], ["Pt", "2d", 0, 0.5, 0.5], ["O", "4i", 0.336, 0, 0.4496], ["O", "8j", 0.0165, 0.2865, 0.7199], ["O", "8j", 0.1852, 0.2734, 0.1291]], "relaxed_in": "r²SCAN+U (U = 3 eV on Cu)", "starting_structure": "a guess, made by putting other elements into another crystal's structure, with its cell estimated from like compounds, by learned potentials and a fit to DFT's volumes"}, "ground_state": {"method": "r²SCAN+U", "program": "our DFT code", "energy_above_hull_meV_per_atom": 0, "magnetic_order": "antiferromagnetic"}, "notes_on_the_results": {"notes": ["The remaining notes are on the crystal's structure and ground state.", "The electrons with a U may settle in several states, and this is the lowest that a search found in this cell."]}, "run_times": {"this_property": ["Our DFT code, r²SCAN+U single point with density of states, 2 runs (18 atoms, 100 k-points, 968-point k-mesh for the density of states, spin-polarised): 3.7 to 4.3 min each on 16 vCPUs.", "Of these, the runs added for the analysis of the shells (methods run: r²SCAN+U) used 59 vCPU-minutes.", "Of these, the runs added for the analysis of the band edges (methods run: r²SCAN+U) used 70 vCPU-minutes.", "A calculation may also rest on runs that weren't added for it."]}}